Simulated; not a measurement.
{"formula": "Rb2CdGeBr6", "space_group": "R-3", "property": "effective masses", "method": {"name": "r²SCAN+rVV10 without spin–orbit coupling or phonons, as the bare bands' conductivity masses, averaged over each edge's carriers at 300 K", "program": "The DFT code and BoltzTraP2 26.3.1", "known_error": "In our tests against HSE06 with spin–orbit coupling, r²SCAN's mean masses were 8% off for the electrons of 12 semiconductors and 13% off for the holes of nine, which were mostly too light."}, "notes": ["A carrier's mass is the harmonic mean over directions.", "The distance to the next band is the least at one k-point, among the states within 0.1 eV of the edge.", "Coordinates of k are in the reciprocal axes of the conventional cell.", "The remaining notes are on the crystal's structure and ground state.", "The gap of a halide in r²SCAN+rVV10 is typically 25 to 35% too narrow, by our tests."], "values": {"electron_mass_mₑ": 0.31, "electron_masses_by_direction_mₑ": {"in the ab plane": 0.31, "along c": 0.32}, "electron_density_of_states_mass_mₑ": 0.64, "effective_density_of_conduction_states_at_300_K_per_cm3": 1.3e+19, "conduction_bottom_at": "zone-boundary point k = (0.5, 0, 0.5)", "distance_to_the_next_conduction_band_eV": 2.33, "hole_mass_mₑ": 0.68, "hole_masses_by_direction_mₑ": {"in the ab plane": 0.68, "along c": 0.67}, "hole_density_of_states_mass_mₑ": 2.1, "effective_density_of_valence_states_at_300_K_per_cm3": 7.7e+19, "valence_top_at": "zone-boundary point k = (0, 0.5, 1)", "distance_to_the_next_valence_band_eV": 0.98}, "structure": {"cell": {"a": 7.77, "c": 18.488}, "sites": [["Rb", "6c", 0, 0, 0.2502], ["Cd", "3a", 0, 0, 0], ["Ge", "3b", 0, 0, 0.5], ["Br", "18f", -0.0005, 0.443, 0.25]], "relaxed_in": "r²SCAN+rVV10", "starting_structure": "a calculated one from the Alexandria database"}, "ground_state": {"method": "r²SCAN+rVV10", "program": "dft", "energy_above_hull_meV_per_atom": 35, "magnetic_order": "none"}, "run_times": {"this_property": ["r²SCAN+rVV10 single point with band energies (10 atoms, 3×3×3 k-mesh, bands at 30 k-points): 13 s on 4 vCPUs (Intel Xeon).", "r²SCAN+rVV10 single point with band energies, 5 runs (10 atoms, 3×3×3 k-mesh): from 10 s (bands at 261 k-points) to 26 s (bands at 320 k-points) on 16 vCPUs (Intel Xeon), summing to 91 s.", "BoltzTraP2, band interpolation and Boltzmann transport (10 atoms, 2 bands, 726 irreducible k-points): 24 s on 4 vCPUs (AMD EPYC).", "Together these used 27 vCPU-minutes."]}}